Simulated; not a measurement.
{"formula": "ScUSe4", "space_group": "P2/m", "property": "refractive index and optical absorption", "method": {"name": "r²SCAN+rVV10 by independent particles, moved to HSE06's gap, without excitons, local fields, phonons or spin–orbit coupling", "program": "dft", "known_error": "We have no test on magnets, and in our tests on 54 other crystals with direct gaps over 1.2 eV, it missed the refractive index measured below the gap by 3% on average."}, "notes": ["Spin–orbit coupling, which is left out, splits a partly filled f shell, and may change the gap and this spectrum markedly.", "The onsets share the error of HSE06's gap. We have no test on such magnets, and in our tests on four magnetic dioxides of actinides HSE06 missed the measured gap by 0.3 eV on average.", "The remaining notes are on the crystal's structure and ground state.", "A partly filled 5f shell has several states in r²SCAN, and a calculation can end in one that is up to 0.1 eV per atom above the lowest, with another gap and another ranking of the magnetic orders.", "The ground state's moments on uranium are the spins alone, without the orbital moments that spin–orbit coupling brings. The real moments on uranium, and their order, may be quite different, or they may vanish.", "r²SCAN puts the filled 5f levels of uranium too high and the empty ones too low, so the real gap may be much wider than r²SCAN's.", "r²SCAN+rVV10 can choose the wrong magnetic order, or give one to a crystal that really has none."], "caution": "Some of these results are doubtful; see the notes after them.", "values": {"refractive_index_at_long_wavelengths": 2.78, "electronic_permittivity": 7.71, "refractive_index_at_589_nm": 3.38, "refractive_index_at_589_nm_by_polarisation": {"along a": 2.81, "along b": 3.4, "along c": 3.84}, "birefringence_at_long_wavelengths": 0.476, "birefringence_at_589_nm": 1.038, "abbe_number": null, "onset_of_direct_absorption_at_1_per_μm_eV": 2.07, "onset_above_band_gap_eV": 0.49, "onset_of_direct_absorption_at_10_per_μm_eV": 2.44, "direct_absorption_at_589_nm_per_μm": 1.9, "efficiency_of_an_ideal_solar_cell_0.5_μm_thick_by_direct_absorption_percent": 17.6}, "structure": {"cell": {"a": 6.135, "b": 4.018, "c": 6.746, "beta": 89.81}, "sites": [["Sc", "1a", 0, 0, 0], ["U", "1f", 0, 0.5, 0.5], ["Se", "2m", 0.2501, 0, 0.3294], ["Se", "2n", 0.2417, 0.5, 0.8353]], "relaxed_in": "r²SCAN+rVV10", "starting_structure": "a calculated one from the Alexandria database"}, "ground_state": {"method": "r²SCAN+rVV10", "program": "dft", "energy_above_hull_meV_per_atom": 56, "magnetic_order": "antiferromagnetic"}, "notes_on_the_results": {"notes": ["Every transition is moved up by 0.82 eV, which makes the least direct gap 1.77 eV, as in HSE06. The band gap in HSE06 is 1.58 eV, and without phonons nothing is absorbed between the two.", "The transition across r²SCAN+rVV10's least direct gap is forbidden or nearly so: its Kane energy 2|p|²/m is under 0.01 eV. The first transition at that point whose mean Kane energy is 1 eV or more lies 1.78 eV higher.", "Some polarisation reaches 1 per μm at 1.90 eV, and at 2.12 eV all of them do, a spread of 0.22 eV. The first polarisation lies at 26° from c and the last along b, 90° apart. In between, the strongest absorption falls back to 1.0 per μm, at 2.04 eV.", "Up to 9 eV, the mean ε₂, smoothed by 0.1 eV, has peaks of 10 at 4.2 eV and 6.6 at 6.6 eV.", "Light of 589 nm lies above the direct gap, so the index there is the real part of a complex one, which we haven't tested and which can change fast with the wavelength. The mean index rises by 0.3916 from 656 to 486 nm, for an Abbe number of 6.1, which doesn't count, since the crystal absorbs at or near those wavelengths.", "Sunlight (AM1.5G) offers 26.1 mA/cm² above the band gap of 1.58 eV, of which a film 500 nm thick on a mirror, with no reflection at its front, absorbs 15.1 by direct transitions. With only the radiative loss of a perfect absorber with that gap, a film's efficiency would be 17.6%.", "In a magnet one shift for all transitions is crude, and those within an ion's own shell, which colour many such crystals, are missing. Local fields would lower the index and the absorption most for light polarised perpendicular to its layers. In our tests on four layered semiconductors, that index less the one within the layers was 0.2 to 0.6 too high, so a large birefringence may be half the real one, and a small one many times too small or of the wrong sign. With uranium, spin–orbit coupling could lower the edge by anything from almost nothing to about 1.2 eV, and no value from this spectrum is corrected for that. If p, d or f levels of uranium form a band edge, spin–orbit coupling mixes them, which can brighten a weak or forbidden transition, though not one that parity forbids, and can shrink the spread between polarisations. r²SCAN+rVV10 misplaces the f levels of uranium, so the transitions from or to them are unreliable."]}, "run_times": {"this_property": ["HSE06 single point with band energies, 2 runs (12 atoms, 3×3×3 k-mesh, bands at 7 k-points, spin-polarised): 4.5 to 11 min each on 16 vCPUs.", "PBEsol+U single point, 2 runs (12 atoms, 9 k-points, spin-polarised): 13 to 19 s each on 4 vCPUs (Intel Xeon).", "PBEsol+U search for the lowest filling of the orbitals (12 atoms, 9 k-points, spin-polarised, light settings): 22 s on 4 vCPUs (Intel Xeon).", "r²SCAN+rVV10 single point with independent-particle optics, 2 runs (12 atoms, 120 k-points, spin-polarised): 74 s (1 k-point for the optics, 53 empty bands) and 22 min (94 empty bands, k·p interpolation between the k-points) on 16 vCPUs (Intel Xeon).", "Together these used 10 vCPU-hours."]}}